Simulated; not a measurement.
{"formula": "Sr2GaAl7", "space_group": "P-4m2", "property": "electric field gradients and quadrupole couplings", "method": {"name": "r²SCAN", "program": "dft", "known_error": "In our tests on 74 crystals, 83 quadrupole couplings of various elements lay typically 10% from the measured ones, and within 25% four times in five, though small ones can be far off."}, "notes": ["The gradients are for atoms at rest. Vzz is the tensor's principal value of largest size. A coupling is the size of eQVzz/h, for the isotope's tabulated quadrupole moment Q (Stone, IAEA, INDC(NDS)-0833, 2021). A site's number counts its element's sites in the structure's order."], "caution": "Some of these results are doubtful; see the notes after them.", "structure": {"cell": {"a": 4.457, "c": 11.13}, "sites": [["Sr", "2g", 0, 0.5, 0.247], ["Ga", "1a", 0, 0, 0], ["Al", "1b", 0.5, 0.5, 0], ["Al", "1c", 0.5, 0.5, 0.5], ["Al", "1d", 0, 0, 0.5], ["Al", "2g", 0, 0.5, 0.6346], ["Al", "2g", 0, 0.5, 0.8697]], "relaxed_in": "r²SCAN", "starting_structure": "a calculated one from the Alexandria database"}, "values": {"sites": {"Sr": {"Vzz_1e21_V_per_m2": 1.64, "asymmetry": 0.34, "isotope": "87Sr", "quadrupole_coupling_size_MHz": 12.1, "highest_NQR_line_MHz": 2.0}, "Ga": {"Vzz_1e21_V_per_m2": -5.57, "asymmetry": 0.0, "isotope": "69Ga", "quadrupole_coupling_size_MHz": 23.0, "highest_NQR_line_MHz": 11.5}, "Al1": {"Vzz_1e21_V_per_m2": -2.22, "asymmetry": 0.0, "Vzz_axis": "along c", "isotope": "27Al", "quadrupole_coupling_size_MHz": 7.88, "highest_NQR_line_MHz": 2.36}, "Al2": {"Vzz_1e21_V_per_m2": -1.86, "asymmetry": 0.0, "Vzz_axis": "along c", "isotope": "27Al", "quadrupole_coupling_size_MHz": 6.61, "highest_NQR_line_MHz": 1.98}, "Al3": {"Vzz_1e21_V_per_m2": -1.8, "asymmetry": 0.0, "Vzz_axis": "along c", "isotope": "27Al", "quadrupole_coupling_size_MHz": 6.37, "highest_NQR_line_MHz": 1.91}, "Al4": {"Vzz_1e21_V_per_m2": -0.76, "asymmetry": 0.07, "Vzz_axis": "along c (towards a neighbouring Al)", "isotope": "27Al", "quadrupole_coupling_size_MHz": 2.69, "highest_NQR_line_MHz": 0.807}, "Al5": {"Vzz_1e21_V_per_m2": 1.14, "asymmetry": 0.33, "Vzz_axis": "at right angles to c", "isotope": "27Al", "quadrupole_coupling_size_MHz": 4.05, "highest_NQR_line_MHz": 1.19}}}, "ground_state": {"method": "r²SCAN", "program": "dft", "energy_above_hull_meV_per_atom": 23, "magnetic_order": "none"}, "notes_on_the_results": {"notes": ["By Löwdin's projections, Al1's p orbital along the axis of Vzz holds 0.81 electrons, and the two across it 0.63 each on average; Al2's p orbital along the axis of Vzz holds 0.80 electrons, and the two across it 0.65 each on average; Al3's p orbital along the axis of Vzz holds 0.80 electrons, and the two across it 0.65 each on average. These counts move charge from anions to cations, so they compare only between sites with like neighbours, and to about 0.03 electron. In our tests an imbalance of under 0.2 electron followed the gradient poorly.", "At Sr and Ga, a coarser mesh of k-points may change the gradient by up to a quarter, or by 0.04 × 10²¹ V/m² where it is small."]}, "run_times": {"this_property": ["r²SCAN single point with electric field gradients (10 atoms, 1,690 k-points): 10 s on 16 vCPUs (AMD EPYC).", "r²SCAN single point with electric field gradients (10 atoms, 784 k-points): 24 s on 4 vCPUs (AMD EPYC).", "r²SCAN single point (10 atoms, 384 k-points): 21 s on 4 vCPUs (AMD EPYC).", "Together these used 5.7 vCPU-minutes."]}}